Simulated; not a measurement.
{"formula": "Sr2Pd6Sb3", "space_group": "P-62m", "property": "optical response and colour of a metal", "method": {"name": "r²SCAN", "program": "dft", "known_error": "In our tests on 21 metals, its reflectance near 633 nm missed the measured one by 4 percentage points in the median, but by 19 to 28 in copper, TiN and AuAl₂, and in an earlier test by 38 in VN."}, "notes": ["The spectrum is that of independent particles, without local fields or spin–orbit coupling. The free electrons' damping isn't calculated, but taken as 0.1 eV. The transitions between bands are smeared by 0.1 eV, and their lifetimes, which would smooth peaks and dips, are left out.", "A reflectance is a flat surface's at normal incidence, and the colour is that of its mirror reflection in daylight. They and ε are means over polarisations. The film is free-standing and has that mean ε, and the sunlight is AM1.5G. The sphere is far smaller than the wavelength, and a value for a range is a mean over photon energy. The dip is the lowest clear local minimum from 390 to 750 nm, and its place is only rough.", "The lowest plasmon is taken as the first energy at which ε₁ rises through zero with an ε₂ under 2, or under 5 if that zero is sharp. The strongest peak of energy loss can lie far higher. Over 8 eV ε₁ often grazes zero, so the plasmon can be many eV wide, and another zero could have counted. Its energy hasn't been tested against measurement."], "structure": {"cell": {"a": 7.803, "c": 4.598}, "sites": [["Sr", "2c", "1/3", "2/3", 0], ["Pd", "3f", 0.2018, 0, 0], ["Pd", "3g", 0.7064, 0, 0.5], ["Sb", "3g", 0.3667, 0, 0.5]], "relaxed_in": "r²SCAN", "starting_structure": "a calculated one from the Alexandria database"}, "values": {"unscreened_plasma_energy_of_free_electrons_eV": 2.78, "least_unscreened_plasma_energy_over_polarisations_eV": 2.62, "polarisation_of_plasmon_and_onset": "along c", "lowest_plasmon_eV": 11.91, "interband_onset_eV": null, "reflectance_percent": {"450 nm": 56, "550 nm": 55, "633 nm": 53, "650 nm": 52}, "permittivity_at_633_nm": {"ε1": 1.4, "ε2": 19}, "dip_in_reflectance": {"wavelength_nm": 490, "reflectance_percent": 52}, "interband_ε2": {"0.5 eV": 42, "0.75 eV": 36, "1 eV": 30, "1.25 eV": 28, "1.5 eV": 23, "2 eV": 19, "3 eV": 8.3, "5 eV": 5.0}, "colour_CIELAB": {"L*": 78, "a*": 1, "b*": -1, "C*": 1}, "sunlight_absorbed_by_an_opaque_piece_percent": 45, "daylight_through_a_10_nm_film_percent": 26, "width_of_hyperbolic_range_eV": 0.0, "absorption_of_a_small_sphere_in_water_um2_per_um3": {"400 to 700 nm": 20, "700 to 1350 nm": 5.7}, "mean_interband_ε2_from_800_to_2500_nm": 31}, "ground_state": {"method": "r²SCAN", "program": "dft", "energy_above_hull_meV_per_atom": 58, "magnetic_order": "none"}, "notes_on_the_results": {"notes": ["The free electrons' plasma energy is 2.78 eV (2.6 across c and 3.1 along c). The plasmon is given for light polarised along c, where the crystal conducts best. That polarisation's ε₁ first rises through zero at 0.99 eV, but with an ε₂ of 18 that is too damped to count as a plasmon. The lowest zero that is sharp, or has little loss, is the plasmon at 11.91 eV.", "Up to 8 eV, the mean ε₂ of the transitions between bands has a local peak of 42 at 0.5 eV. For light polarised along c, the ε₂ of the transitions between bands is already over 1 at 0.3 eV, the lowest energy that is looked at, so no onset is given. A clear window, in which it stays under 1 just above the plasmon, is looked for only where the plasmon lies under 5 eV.", "At 633 nm, by axis, ε is −1.7 + 18i across c and 7.5 + 21i along c. Depending on the polarisation, it reflects 54% across c and 50% along c, a contrast of 4 points.", "Between 0.5 and 5 eV, a small sphere of it in water absorbs with its most prominent peak at 3.63 eV, where its cross-section for each volume is 65 μm² per μm³ and ε is −2.0 + 4.7i for the polarisation that absorbs most. The sphere's plasmon needs ε₁ near −3.5 and a small ε₂.", "From 1.25 eV to 2.15 eV, ε₁ is negative for one polarisation and positive for another, and that is the widest of several such stretches. But to count as hyperbolic it has to be larger in size than ε₂ in both, and no such range is 0.05 eV wide. Within that stretch it comes nearest at 1.72 eV, where ε is −4.9 + 21i across c and 7.0 + 14i along c."]}, "run_times": {"this_property": ["r²SCAN single point with independent-particle optics (11 atoms, 360 k-points, 197 bands, k·p interpolation between the k-points): 3.9 min on 4 vCPUs (Intel Xeon)."]}}